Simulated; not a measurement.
{"formula": "Tl2PbThSe4", "space_group": "P2/m", "property": "band gap", "method": {"name": "HSE06, without phonons or spin–orbit coupling, but for the values that name the coupling", "program": "dft", "known_error": "In our tests on 56 compounds of Tl, Pb or Bi, HSE06 without spin–orbit coupling missed the measured gap by 0.5 eV on average, and was usually too wide."}, "notes": ["The change that spin–orbit coupling makes to the gap is from HSE06 made self-consistent with it.", "In our tests on 16 gaps under 4 eV, HSE06 with the coupling was 0.2 eV narrower than measured on average, and it can be 1 eV narrower in an ionic crystal.", "Coordinates of k are in the reciprocal axes of the conventional cell."], "structure": {"cell": {"a": 7.525, "b": 4.34, "c": 7.965, "beta": 107.95}, "sites": [["Tl", "1a", 0, 0, 0], ["Tl", "1e", 0.5, 0.5, 0], ["Pb", "1f", 0, 0.5, 0.5], ["Th", "1g", 0.5, 0, 0.5], ["Se", "2m", 0.2565, 0, 0.7173], ["Se", "2n", 0.2753, 0.5, 0.2865]], "relaxed_in": "r²SCAN+rVV10", "starting_structure": "a calculated one from the Alexandria database"}, "values": {"band_gap_eV": 1.56, "gap_type": "indirect", "valence_top_at": "zone-boundary point k = (0.5, 0, −0.5)", "conduction_bottom_at": "zone-boundary point k = (0.5, 0.5, −0.5)", "least_direct_gap_eV": 1.85, "least_direct_gap_at": "zone-boundary point k = (0.5, 0, −0.5)", "band_gap_with_spin_orbit_eV": 1.17, "least_direct_gap_with_spin_orbit_eV": 1.58}, "ground_state": {"method": "r²SCAN+rVV10", "program": "dft", "energy_above_hull_meV_per_atom": 7, "band_gap_eV": 1.33, "band_gap_with_spin_orbit_eV": 0.95, "magnetic_order": "none"}, "run_times": {"this_property": ["HSE06 single point with band energies (8 atoms, 54 k-points, bands at 6 k-points): 17 s on 16 vCPUs (AMD EPYC).", "HSE06 single point (8 atoms, 16 k-points): 12 s on 16 vCPUs (AMD EPYC).", "HSE06+SOC single point (8 atoms, 16 k-points): 70 s on 16 vCPUs (AMD EPYC).", "Together these used 26 vCPU-minutes."]}}